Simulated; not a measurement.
{"fragment": "SiBrI3", "formula": "SiBrI3", "face": "Mo₃Si(110)", "about": "Part of a network of reactions for the thermal atomic layer deposition of Mo3Si on itself. The slab was cut from the crystal at rev-vdW-DF2's lattice (a = 4.891 Å), and is 6.7 Å thick, with its lowest 44% of atoms held and Si outermost. In rev-vdW-DF2 it had the lowest surface energy of 15 endings of 5 low-index faces that aren't polar, each in its smallest cell, at chemical potentials midway between those of the film's equilibria with its two neighbouring solids. In rev-vdW-DF2's tests of this slab with Cl, CO and an adatom, a finer k-mesh than the energies' moved an energy of adsorption by up to 0.008 eV (0.5%), a wider cell (where the site was the same) by 0.005 eV (0.3%), and more held layers by 0.05 eV (3.1%), where the percentages are of those energies' mean size.", "method": "Plane-wave PAW DFT. rev-vdW-DF2 made the structures and vibrations, from starts that learned potentials proposed, and r²SCAN+rVV10, optB88-vdW and RPBE are single points on those structures. optB88-vdW is close kin to rev-vdW-DF2, so their agreement shows little, and RPBE has no dispersion, so it binds large fragments too weakly. A star marks what is adsorbed. Each fragment is alone in its cell on a clean face, where a film that grows is crowded and rough. Energies are electronic, with no zero-point energy unless they say so. The slab is Mo48Si24, with its lowest 32 atoms held, in a cell of 1.35 nm² by 25 Å, with a dipole correction. Its k-mesh is 2×2 shifted for structures and 3×3 shifted for energies, which are extrapolated from a Gaussian smearing of 0.2 eV. Each energy had a search for lower electronic states. rev-vdW-DF2's also tested for a magnet, and the other methods have spin only where it found one. Free molecules and solids were relaxed in rev-vdW-DF2 too, in cells and meshes of their own, and each method has one cutoff for them and the slab. Atoms count as bonded within 1.22 times the sum of their covalent radii plus 0.1 Å, and hollows of different stacking aren't told apart. Wavenumbers are with the slab held still, so by the reduced mass the stretch of a bond to one of its atoms is too low, by up to about half where that atom is much the lighter.", "search": "The learned potential PET-MAD relaxed 112 starts, which were made by bringing the free molecule down onto the face, and as that could put its centre on the slab, 72 more that were docked. It then tried 96 changes to the lowest. Another learned potential relaxed 144 more starts. DFT relaxed 4 of the proposed structures.", "known_errors": ["Against 9 binding energies of H, O and small molecules on Ru, Rh and Ir, derived from measurements, the mean absolute error was 0.33 eV (29% of the mean size) in rev-vdW-DF2, 0.49 (43%) in r²SCAN+rVV10, 0.33 (29%) in optB88-vdW and 0.29 (25%) in RPBE. In rev-vdW-DF2, all of them were too strong. RPBE's error is mostly that of NH₃ and two alkanes, which it binds too weakly or not at all. In rev-vdW-DF2, 7 differences between them of over 0.2 eV (0.61 on average) were 25% off, and 100% had the right sign. So rev-vdW-DF2 missed our pass mark (0.2 eV and 25%, with differences under 50% off and 85% right in sign). Trends between faces are barely tested. No measured case had a halogen, a precursor or a large ligand, or was on Mo or a compound.", "A random 75 early fragments were searched again, about three times as hard and from another seed. In rev-vdW-DF2 that found a state over 0.1 eV lower (3% of a mean formation energy) in 6 of them, by at most 0.8 eV. The larger ones among them had had about 50 to 65 starts on PET-MAD, where later ones have 112."], "first_starts_that_became_something_else_on_PET-MAD": {"SiBrI2* + I*": 23}, "adsorption_energy_eV": {"reaction": "SiBrI3(g) → SiBrI3*", "rev-vdW-DF2": -2.49, "r²SCAN+rVV10": -2.4, "optB88-vdW": -2.49, "RPBE": -0.87, "range": "1.62 eV, 79% of their mean size (0.09 eV without RPBE)", "signs": "agree"}, "formation_energy_eV": {"reaction": "HBr(g) + SiH4(g) + 3 HI(g) → SiBrI3* + 4 H2(g)", "rev-vdW-DF2": -5.23, "r²SCAN+rVV10": -5.24, "optB88-vdW": -5.31, "RPBE": -3.26, "range": "2.05 eV, 43% of their mean size (0.08 eV without RPBE)", "signs": "agree"}, "desorption": {"about": "Whole, by detailed balance with an ideal gas, assuming that every collision sticks with no barrier, on 15 sites a nm². It may react sooner. The adsorbate's atoms vibrate harmonically on a rigid slab, with imaginary modes and those under 50 cm⁻¹ raised to that, which understates the entropy of what is loosely bound.", "°C": [200, 300, 400], "rev-vdW-DF2_zero_point_change_on_adsorbing_eV": -0.0, "free_energy_of_adsorption_at_10_Pa_eV": {"rev-vdW-DF2": [-1.11, -0.83, -0.56], "r²SCAN+rVV10": [-1.01, -0.73, -0.46], "optB88-vdW": [-1.11, -0.83, -0.56], "RPBE": [0.51, 0.79, 1.06]}, "log10_rate_constant_per_s": {"rev-vdW-DF2": [-8.2, -3.8, -0.7], "r²SCAN+rVV10": [-7.2, -2.9, 0.0], "optB88-vdW": [-8.2, -3.8, -0.7], "RPBE": [9.0, 10.5, 11.4], "range": [17.2, 14.3, 12.1], "range_without_RPBE": [1.0, 0.9, 0.7]}}, "in_rev-vdW-DF2": {"bonded": "Si to 1 Si; I to 1 Mo (×3)", "bonds_to_the_slab_Å": {"Si2–Si(s)": [2.49], "I3–Mo(s)": [2.85], "I4–Mo(s)": [2.85], "I5–Mo(s)": [2.93]}, "own_bonds_Å": {"Br1–Si2": 2.29, "Si2–I3": 2.77, "Si2–I4": 2.76, "Si2–I5": 2.63}, "bader_charge_e": -0.58, "bader_charges_e": {"Br1": -0.6, "Si2": 1.01, "I3": -0.33, "I4": -0.33, "I5": -0.33}, "work_function_eV": {"clean": 4.7, "with_it": 5.0}, "d_band_centre_of_the_bonded_atoms_when_clean_eV": -0.28, "largest_move_of_a_slab_atom_Å": 0.15, "wavenumbers_cm-1": "26 38 40 46 68 74 82 90 98 106 109 118 193 268 386", "poses_and_their_eV_above_it_on_the_structures_mesh": [["Si to 1 Si; I to 1 Mo (×3)", 0.0], ["Si to 1 Si; I to 1 Mo (×3)", 0.12], ["Br to 1 Mo; Si to 1 Si; I to 1 Mo (×2)", 0.17], ["Br to 1 Mo; Si to 1 Si; I to 1 Mo (×2)", 0.35]], "structure_Å": "Br1 0.00 0.00 4.73; Si2 -0.37 -0.52 2.53; I3 -2.50 1.22 2.28; I4 1.98 -1.96 2.28; I5 -1.89 -2.67 2.45; Si(s) -0.17 -0.24 0.06; Mo(s) -2.56 0.67 -0.52; Mo(s) 1.49 -2.19 -0.52; Mo(s) -1.74 -2.46 -0.47"}, "run_times": ["a search for a fragment's poses with the learned potential PET-MAD (77 atoms): 789 s on 16 vCPUs (AMD EPYC).", "relaxations with a learned potential, and not DFT (77 atoms): 23 s on one shared H100.", "rev-vdW-DF2 relaxation of a slab, 5 runs (72 to 77 atoms): 31 to 188 s each on 16 vCPUs (AMD EPYC, Intel Xeon).", "rev-vdW-DF2 single point on a slab, with a search for lower electronic states, 3 runs (72 to 77 atoms): 15 to 1,066 s each on 16 vCPUs (AMD EPYC, Intel Xeon).", "r²SCAN+rVV10 single point on a slab, with a search for lower electronic states, 2 runs (72 to 77 atoms): 108 to 262 s each on 16 vCPUs (AMD EPYC, Intel Xeon).", "optB88-vdW single point on a slab, with a search for lower electronic states, 2 runs (72 to 77 atoms): 43 to 233 s each on 16 vCPUs (AMD EPYC, Intel Xeon).", "RPBE single point on a slab, with a search for lower electronic states, 2 runs (72 to 77 atoms): 35 to 62 s each on 16 vCPUs (AMD EPYC, Intel Xeon).", "rev-vdW-DF2 force constants of an adsorbate by finite differences in the DFT code (77 atoms): 709 s on 16 vCPUs (Intel Xeon)."]}